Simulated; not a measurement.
{"formula": "BaSr2As2", "space_group": "P-3m1", "property": "infrared spectrum", "method": {"name": "r²SCAN+rVV10, from the harmonic vibrations at Γ and the Born charges, with the response to a field in r²SCAN", "program": "dft", "known_error": "In our tests of r²SCAN on 200 measured infrared and Raman lines of 41 crystals, half of the frequencies were within 1.6% and nine in ten within 7%, soft ones worst, but no intensity was compared with a measurement."}, "notes": ["By symmetry, the optical modes are 2A1g + 2Eg, seen in Raman spectra alone; and 2A2u + 2Eu, seen in infrared spectra alone.", "Only a few kinds of bond are examined in naming a mode's motion, so it may also stretch others.", "The lines are at their harmonic, transverse frequencies. Stability away from Γ wasn't calculated. Intensities are areas, averaged over directions and for a mole of the formula as it's written. A relative one has the largest as 100, and is null where symmetry forbids the line. Brackets give the direction of the field that is absorbed. Only the main shares of the kinetic energy are given.", "The remaining notes are on the crystal's structure and ground state.", "The gap in r²SCAN+rVV10 is typically 20 to 30% too narrow, by our tests."], "structure": {"cell": {"a": 5.116, "c": 7.905}, "sites": [["Ba", "1a", 0, 0, 0], ["Sr", "2d", "1/3", "2/3", 0.3496], ["As", "2d", "1/3", "2/3", 0.7591]], "relaxed_in": "r²SCAN+rVV10", "starting_structure": "a calculated one from the Alexandria database"}, "values": {"infrared_active_lines": 4, "strongest_line_cm-1": 158, "its_intensity_km_per_mol": 599, "total_intensity_km_per_mol": 1104, "highest_polar_longitudinal_frequency_cm-1": 198, "lines": [{"frequency_cm-1": 71, "symmetry": "Eu (⊥ c)", "relative_intensity": 23, "raman_active": false, "kinetic_energy": "Ba 70%, Sr 16%"}, {"frequency_cm-1": 80, "symmetry": "Eg", "relative_intensity": null, "raman_active": true, "kinetic_energy": "As 50%, Sr 50%"}, {"frequency_cm-1": 102, "symmetry": "A2u (∥ c)", "relative_intensity": 39, "raman_active": false, "kinetic_energy": "As 51%, Ba 49%"}, {"frequency_cm-1": 114, "symmetry": "A1g", "relative_intensity": null, "raman_active": true, "kinetic_energy": "Sr 90%", "motion": "stretches Sr–As"}, {"frequency_cm-1": 118, "symmetry": "A2u (∥ c)", "relative_intensity": 22, "raman_active": false, "kinetic_energy": "Sr 62%, Ba 21%, As 17%", "motion": "stretches Sr–As"}, {"frequency_cm-1": 131, "symmetry": "A1g", "relative_intensity": null, "raman_active": true, "kinetic_energy": "As 90%"}, {"frequency_cm-1": 158, "symmetry": "Eu (⊥ c)", "relative_intensity": 100, "raman_active": false, "kinetic_energy": "As 54%, Sr 46%", "motion": "stretches Sr–As"}, {"frequency_cm-1": 161, "symmetry": "Eg", "relative_intensity": null, "raman_active": true, "kinetic_energy": "Sr 50%, As 50%", "motion": "stretches Sr–As"}]}, "ground_state": {"method": "r²SCAN+rVV10", "program": "dft", "energy_above_hull_meV_per_atom": 2, "magnetic_order": "none"}, "notes_on_the_results": {"notes": ["The Born charges, as means over directions and each element's atoms, are 2.45 for Ba, 1.86 for Sr and −3.08 for As."]}, "run_times": {"this_property": ["r²SCAN+rVV10 finite-difference Γ-point phonons with their ground state (5 atoms, 108 k-points): 17 s on 16 vCPUs (AMD EPYC).", "r²SCAN DFPT permittivity and Born charges with their ground state (5 atoms, 108 k-points, further k-points of its own for the field's response): 32 s on 4 vCPUs (AMD EPYC).", "Together these used 6.7 vCPU-minutes."]}}